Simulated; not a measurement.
{"formula": "BaO2", "space_group": "I4/mmm", "property": "band gap's change with temperature", "method": {"name": "the non-adiabatic theory of Allen, Heine and Cardona, with r²SCAN's electrons and harmonic phonons from displaced atoms in a supercell, and a learned potential's thermal expansion", "program": "VASP 6.6.1, with our DFT code for the Born charges, the electronic permittivity and the expansion's effect on the gap; UPET 0.3.1 for the learned potentials; phonopy 4.13.0 to test the phonons; and our own scripts for the force constants, the longest polar waves, Fröhlich's estimate and the expansion", "known_error": "In our tests on tetrahedral group IV, III–V and II–VI semiconductors, 12 slopes near 300 K were typically 12% off measurement, mostly too gentle, and 15 zero-point shifts 40% off (most against the values in Miglio et al., arXiv:2011.12765), mostly too large in size, but other crystals may err far more: in LiH the method missed nearly all of the gap's measured fall from 0 to 300 K."}, "notes": ["Each shift, and each change of the cell, is from the static crystal, whose atoms are at rest. A band edge's shift is positive upward in energy. The edges' wave vectors are the ground state's, and a real or warm crystal may order its valleys otherwise. Excitons, spin–orbit coupling and the phonons' anharmonicity are left out.", "The thermal expansion is by the quasi-harmonic approximation to first order, in the learned potential PET-OMAD, on a structure that the potential relaxed and DFT didn't. Its strains are put on the cell that is given, and DFT gives their effect on the gap.", "Such potentials' expansions are typically 10 to 20% off measurement, and sometimes far more, and they often err on which axis expands more.", "The phonons were calculated in one supercell, of 81 atoms and with one wave vector for its electrons, and interpolated to a mesh of 32×32×32, with a correction for longer polar waves.", "A broadening of the levels by 20 meV leaves the polar phonons' part of the slope unsure by about 20%, and usually too steep.", "Fröhlich's binding, αħω, is what the field of the polar phonons alone would give a carrier at its band edge, and is only for comparison. Its mass is the square of the mean of √m over directions and over the edge's bands, a polar phonon's energy from the edge.", "A band edge's k is in the reciprocal vectors of the cell that is given.", "The gap at 300 K is the ground state's gap plus the shift, so it has that gap's error.", "The remaining notes are on the crystal's structure and ground state.", "The gap in r²SCAN is typically 20 to 30% too narrow, by our tests."], "caution": "Some of these results are doubtful; see the notes after them.", "values": {"slope_at_300_K_meV_per_K": -0.08, "zero_point_shift_meV": -359, "shift_at_300_K_meV": -343, "change_from_0_to_300_K_meV": 16, "band_gap_at_300_K_in_r²SCAN_eV": 2.35, "by_vibrations_at_a_fixed_lattice": {"slope_at_300_K_meV_per_K": 0.03, "zero_point_shift_meV": -350, "shift_at_300_K_meV": -313}, "by_thermal_expansion": {"slope_at_300_K_meV_per_K": -0.11, "zero_point_shift_meV": -9, "shift_at_300_K_meV": -31}, "valence_edge_at_a_fixed_lattice": {"at": "the zone-boundary point k = (0, 0, 1)", "slope_at_300_K_meV_per_K": 0.29, "zero_point_shift_meV": 298, "shift_at_300_K_meV": 338}, "conduction_edge_at_a_fixed_lattice": {"at": "the zone-boundary point k = (0, 0, 1)", "slope_at_300_K_meV_per_K": 0.32, "zero_point_shift_meV": -52, "shift_at_300_K_meV": 26}, "frohlich_coupling": {"hole": 7.5, "electron": 3.2}, "frohlich_binding_meV": {"hole": 323, "electron": 137}, "frohlich_mass_m_e": {"hole": 3.3, "electron": 0.62}, "mean_electronic_permittivity": 3.4, "mean_static_permittivity": 14.4, "mean_polar_phonon_meV": 43, "mean_phonon_meV": 31, "rms_displacement_along_one_axis_pm": {"O": {"0 K": 6.8, "300 K": 11.2}, "Ba": {"0 K": 3.7, "300 K": 9.1}}, "volume_change_in_a_learned_potential_percent": {"0 K": 1.02, "300 K": 2.79}, "axes_change_at_300_K_in_a_learned_potential_percent": {"a": 1.13, "c": 0.51}}, "measured": ["Measured: static permittivity 10.7 (C11, at 2 MHz)."], "structure": {"cell": {"a": 3.81, "c": 6.858}, "sites": [["Ba", "2a", 0, 0, 0], ["O", "4e", 0, 0, 0.3921]], "relaxed_in": "r²SCAN", "starting_structure": "a measured one from the Crystallography Open Database"}, "ground_state": {"method": "r²SCAN", "program": "our DFT code", "energy_above_hull_meV_per_atom": 0, "band_gap_eV": 2.69, "magnetic_order": "none"}, "notes_on_the_results": {"notes": ["A second learned potential, PET-MAD, gives its own expansion, likewise of a structure that it relaxed, which moves the gap by −3 meV at 0 K and −10 meV at 300 K, with a slope of −0.041 meV/K.", "Halving that mesh moves the shifts at 0 and 300 K by 5 and 6 meV, and the slope by 0.01 meV/K.", "A hole couples so strongly that it may well trap itself, which this theory leaves out.", "In VASP's runs for the vibrations, the gap between the wave vectors of the ground state's edges is 2.74 eV before any shift.", "The gap's slope is positive here, in all or at a fixed lattice, and we haven't shown that this method gets any gap's widening right. Such a slope can hang on soft vibrations, which depend on the functional.", "The remaining notes are on the crystal's structure and ground state.", "Learned potentials relaxed some other structures of this formula and put them higher, and DFT didn't calculate them, so one may still be lower."]}, "run_times": {"this_property": ["Our DFT code, r²SCAN single point, 8 runs (3 atoms): from 2 s (7×7×7 k-mesh) to 3 s (800 k-points) on 4 vCPUs (AMD EPYC), summing to 18 s.", "Our DFT code, r²SCAN DFPT permittivity and Born charges with their ground state (3 atoms, 7×7×7 k-mesh): 16 s on 4 vCPUs (AMD EPYC).", "The learned potential PET-OMAD, relaxation, and quasi-harmonic phonons in supercells (3-atom unit cell): 48 s on 4 vCPUs (AMD EPYC).", "Our DFT code, r²SCAN single point with band energies, 9 runs (3 atoms, 200 k-points): from 1 s (bands at 7 k-points) to 3 s (bands at 61 k-points) on 4 vCPUs (AMD EPYC), summing to 18 s.", "The learned potential PET-MAD, relaxation, and quasi-harmonic phonons in supercells (3-atom unit cell): 66 s on 4 vCPUs (AMD EPYC)."]}}